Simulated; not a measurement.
{"formula": "Zn2Ga", "space_group": "I4/mmm", "property": "electric field gradients and quadrupole couplings", "method": {"name": "r²SCAN", "program": "dft", "known_error": "In our tests on 74 crystals, 83 quadrupole couplings of various elements lay typically 10% from the measured ones, and within 25% four times in five, though small ones can be far off."}, "notes": ["The gradients are for atoms at rest. Vzz is the tensor's principal value of largest size. A coupling is the size of eQVzz/h, for the isotope's tabulated quadrupole moment Q (Stone, IAEA, INDC(NDS)-0833, 2021)."], "caution": "Some of these results are doubtful; see the notes after them.", "structure": {"cell": {"a": 3.599, "c": 7.397}, "sites": [["Zn", "4e", 0, 0, 0.3342], ["Ga", "2a", 0, 0, 0]], "relaxed_in": "r²SCAN", "starting_structure": "a calculated one, made by putting other elements into a structure from the Materials Project or the Crystallography Open Database and relaxing it with the learned potential PET-OMat"}, "values": {"sites": {"Zn": {"Vzz_1e21_V_per_m2": -6.6, "asymmetry": 0.0, "isotope": "67Zn", "quadrupole_coupling_size_MHz": 19.5, "highest_NQR_line_MHz": 5.84}, "Ga": {"Vzz_1e21_V_per_m2": -10.7, "asymmetry": 0.0, "Vzz_axis": "along c (towards a neighbouring Zn)", "isotope": "69Ga", "quadrupole_coupling_size_MHz": 44.4, "highest_NQR_line_MHz": 22.2}}}, "ground_state": {"method": "r²SCAN", "program": "dft", "energy_above_hull_meV_per_atom": 59, "magnetic_order": "none"}, "notes_on_the_results": {"notes": ["By Löwdin's projections, Ga's p orbital along the axis of Vzz holds 1.27 electrons, and the two across it 0.94 each on average. These counts move charge from anions to cations, so they compare only between sites with like neighbours, and to about 0.03 electron. In our tests such counts followed large changes of a gradient, but not always those of about 10%.", "At Zn, a coarser mesh of k-points may change the gradient by up to a quarter, or by 0.04 × 10²¹ V/m² where it is small."]}, "run_times": {"this_property": ["r²SCAN single point with electric field gradients (3 atoms, 21,296 k-points): 11 s on 16 vCPUs (AMD EPYC).", "r²SCAN single point with electric field gradients (3 atoms, 8,192 k-points): 14 s on 4 vCPUs (AMD EPYC).", "r²SCAN single point (3 atoms, 4,500 k-points): 13 s on 4 vCPUs (AMD EPYC).", "Together these used 4.7 vCPU-minutes."]}}